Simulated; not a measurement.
{"formula": "CsCaYBr6", "space_group": "P-31c", "property": "band gap", "method": {"name": "HSE06, without phonons or spin–orbit coupling, but for the values that name the coupling", "program": "dft"}, "notes": ["HSE06's band edges were sought on its k-mesh, at points where the ground state's bands lie at or near their edges, and where its own levels pointed to a narrower gap. So a place that symmetry doesn't fix is usually taken from those bands, and is only rough.", "The change that spin–orbit coupling makes to the gap is from HSE06 made self-consistent with it.", "Coordinates of k are in the reciprocal axes of the conventional cell."], "values": {"band_gap_eV": 5.89, "gap_type": "indirect, but nearly direct", "valence_top_at": "M", "conduction_bottom_at": "near k = (0.29, 0.29, 0.44)", "least_direct_gap_eV": 5.91, "least_direct_gap_at": "M", "band_gap_with_spin_orbit_eV": 5.76, "gap_type_with_spin_orbit": "indirect", "valence_top_with_spin_orbit_at": "Γ", "conduction_bottom_with_spin_orbit_at": "near k = (0.67, −0.33, 0.33)", "least_direct_gap_with_spin_orbit_eV": 5.83}, "structure": {"cell": {"a": 7.403, "c": 15.295}, "sites": [["Cs", "2b", 0, 0, 0], ["Ca", "2c", "1/3", "2/3", 0.25], ["Y", "2d", "2/3", "1/3", 0.25], ["Br", "12i", 0.0085, 0.3843, 0.6424]], "relaxed_in": "r²SCAN+rVV10", "starting_structure": "a calculated one from the Alexandria database"}, "ground_state": {"method": "r²SCAN+rVV10", "program": "dft", "energy_above_hull_meV_per_atom": 29, "band_gap_eV": 5.1, "magnetic_order": "none"}, "notes_on_the_results": {"on_the_method": {"known_error": "In our tests on ten ionic halides to which it gave 4 to 6 eV, HSE06 was 1.1 to 2.6 eV narrower than the measured band gap."}}, "run_times": {"this_property": ["HSE06 single point with band energies (18 atoms, 12 k-points, bands at 3 k-points): 21 s on 16 vCPUs (AMD EPYC).", "r²SCAN+SOC single point with band energies (18 atoms, 12 k-points, with a search for the band edges over many further k-points): 13 s on 16 vCPUs (AMD EPYC).", "HSE06+SOC single point with band energies (18 atoms, 12 k-points, bands at 2 k-points): 5.1 min on 32 vCPUs (Intel Xeon).", "r²SCAN single point, 2 runs (18 atoms): 15 s (18 k-points) and 27 s (75 k-points) on 4 vCPUs (Intel Xeon).", "r²SCAN single point with band energies, 2 runs (18 atoms, 18 k-points): 9 s (bands at 31 k-points) and 9 s (bands at 36 k-points) on 16 vCPUs (AMD EPYC).", "Together these used 3.0 vCPU-hours."]}}